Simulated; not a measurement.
{"formula": "BaLa2ZnO5", "space_group": "I4/mcm", "property": "point defect", "of": {"defect": "La on Ba's site"}, "method": {"name": "HSE06 supercell at one k-point, with the atoms held where r²SCAN left them after a search in PBEsol, and corrected for its size", "program": "VASP 6.6.1, with our DFT code for the band gap and the permittivities, and pydefect 0.10.1 for the correction", "known_error": "This sort of defect wasn't checked systematically, but donors' levels deeper than 0.1 eV were 0.3 eV from measured ones on average, and anion vacancies' 0.5 eV."}, "notes": ["Charges from +1 to −1 were calculated, in a supercell of 72 atoms whose images lie 9.8 Å apart. There, at one mean-value k-point, away from Γ, VASP relaxed eleven defect structures with PBEsol, and then, with r²SCAN, the best at each charge that the defect held. A relaxation stops, often at its first step in the second functional, once it is predicted to gain under 4 meV more in the first or 8 meV in the second, and that gain is counted. One that runs out of steps may have up to 50 meV left. The size correction (after Kumagai and Oba) uses a static permittivity of 25 to 34 by axis.", "Only the nearest neighbours are listed, so longer bonds may be left out.", "The remaining notes are on the crystal's structure and ground state.", "The gap in r²SCAN is typically 20 to 30% too narrow, by our tests."], "caution": "Some of these results are doubtful; see the notes after them.", "values": {"host_band_gap_eV": 4.65, "stable_charges": null, "transition_levels": [{"charges": "+1/0", "above_valence_band_eV": null, "below_conduction_band_eV": null}]}, "structure": {"cell": {"a": 6.905, "c": 11.588}, "sites": [["Ba", "4a", 0, 0, 0.25], ["La", "8h", 0.1747, 0.6747, 0], ["Zn", "4b", 0, 0.5, 0.25], ["O", "4c", 0, 0, 0], ["O", "16l", 0.1452, 0.6452, 0.3661]], "relaxed_in": "r²SCAN", "starting_structure": "a measured one from the Crystallography Open Database"}, "ground_state": {"method": "r²SCAN", "program": "our DFT code", "energy_above_hull_meV_per_atom": 0, "magnetic_order": "none"}, "notes_on_the_results": {"notes": ["VASP then ran HSE06 on three of the defect's structures and on the perfect cell, with the atoms held. Those are the states that were stable in r²SCAN or might become so, with any other spin that lay lowest in PBEsol but that neither of the two could hold, and the hybrid hasn't tested any other charge. The valence-band top is the perfect cell's highest level, moved by r²SCAN's step from its k-point to the true top, and the gap of 4.7 eV is HSE06's by our DFT code.", "The study in r²SCAN has these doubts. At a charge of 0 the electron settles on La, whose empty 4f levels r²SCAN puts too low, so that charge's energy and levels aren't settled. The hybrid ran only on its structures, so a level beside a charge of 0 isn't settled here either.", "As the Fermi level rises through the gap, the defect's charge seems to go from +1 to 0. (+1/0) isn't settled: at a charge of 0, the study in r²SCAN, with self-interaction taken out, traps its electron, and the hybrid binds it less than that study does, and by under 0.6 eV if at all, on a structure from that study. It isn't known whether the defect can turn negative.", "Counting from the valence-band top, the study from r²SCAN's energies, in the same gap, has (+1/0) at 4.18 eV. That study's energy at a charge of 0 isn't plain r²SCAN's, whose self-interaction tends to spread a carrier. The trapped electron's energy is taken from its orbital, as calculated in the same structure without that carrier. Not all of that study's levels are settled.", "At a charge of +1, it has 10 O at 2.53 to 3.16 Å and 4 Zn at 3.43 Å, where Ba had 10 O at 2.90 to 2.97 Å and 4 Zn at 3.45 Å.", "With self-interaction taken out, the study in r²SCAN traps an electron 0.48 eV from the conduction-band bottom, at a charge of 0. Methods can differ by half an eV or more on such a carrier, even on one structure.", "Where La has a partly filled d or f shell, its levels are less sure, since its structures and spins come from semilocal functionals, and a hybrid too can misplace such a shell. Much of the conduction-band bottom lies on La, whose 4f levels r²SCAN misplaces, so the defect's levels are less sure than usual. At a charge of −1 the extra electrons spread widely from each of the search's usual starting structures that settled in PBEsol, whose conduction band lies too low. So four distorted starting structures were relaxed again at a k-point where that band lies 0.55 eV higher. The lowest structure that kept those electrons localised was relaxed in r²SCAN at the usual k-point, and kept them there too.", "These further numbers aren't settled. A state at a charge of 0 isn't counted, since a carrier is bound less than in r²SCAN with its self-interaction taken out. If it is counted, then by HSE06's own states, at +1, 0 and −1, (+1/0) lies 0.64 eV inside the conduction band.", "No starting structure put a second electron into the first one's distortion, so a state with two may lie lower than any here, which would deepen its level or add one.", "HSE06 often makes so wide a gap too narrow, by a few tenths of an eV or, in the widest, by over 2 eV, so levels may lie further from one edge or both than is given, and one just inside the true gap may be missed."]}, "run_times": {"this_property": ["Our DFT code, r²SCAN single point (18 atoms, 32 k-points): 10 s on 4 vCPUs (AMD EPYC).", "Our DFT code, HSE06 single point with band energies (18 atoms, 16 k-points, bands at 1 k-point): 37 s on 16 vCPUs (AMD EPYC).", "Our DFT code, r²SCAN single point with band energies (18 atoms, 75 k-points, bands at 4 k-points): 11 s on 4 vCPUs (AMD EPYC).", "Our DFT code, r²SCAN DFPT Γ-point phonons, permittivity and Born charges with their ground state (18 atoms, 32 k-points, further k-points of its own for the field's response): 23 s on 16 vCPUs (AMD EPYC).", "pydefect, finite-size charge corrections, 19 runs: 2 to 5 s each on 4 vCPUs, summing to 49 s.", "Its runs, timed or not, include those on the perfect crystal, and the semilocal search for the defect's structures."]}}